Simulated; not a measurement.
{"formula": "Zr3Tc2Cu", "space_group": "P4/mmm", "property": "optical response and colour of a metal", "method": {"name": "r²SCAN", "program": "dft", "known_error": "In our tests on 21 metals, its reflectance near 633 nm missed the measured one by 4 percentage points in the median, but by 19 to 28 in copper, TiN and AuAl₂, and in an earlier test by 38 in VN."}, "notes": ["The spectrum is that of independent particles, without local fields or spin–orbit coupling. The free electrons' damping isn't calculated, but taken as 0.1 eV. The transitions between bands are smeared by 0.1 eV, and their lifetimes, which would smooth peaks and dips, are left out.", "A reflectance is a flat surface's at normal incidence, and the colour is that of its mirror reflection in daylight. They and ε are means over polarisations. The film is free-standing and has that mean ε, and the sunlight is AM1.5G. The sphere is far smaller than the wavelength, and a value for a range is a mean over photon energy. The dip is the lowest clear local minimum from 390 to 750 nm, and its place is only rough.", "The lowest plasmon is taken as the first energy at which ε₁ rises through zero with an ε₂ under 2, or under 5 if that zero is sharp. The strongest peak of energy loss can lie far higher. Over 8 eV ε₁ often grazes zero, so the plasmon can be many eV wide, and another zero could have counted. Its energy hasn't been tested against measurement."], "values": {"unscreened_plasma_energy_of_free_electrons_eV": 5.03, "least_unscreened_plasma_energy_over_polarisations_eV": 4.79, "polarisation_of_plasmon_and_onset": "along c", "lowest_plasmon_eV": 12.45, "interband_onset_eV": null, "reflectance_percent": {"450 nm": 55, "550 nm": 50, "633 nm": 48, "650 nm": 47}, "permittivity_at_633_nm": {"ε1": 9.8, "ε2": 19}, "dip_in_reflectance": {"wavelength_nm": 660, "reflectance_percent": 47}, "interband_ε2": {"0.5 eV": 36, "0.75 eV": 20, "1 eV": 20, "1.25 eV": 24, "1.5 eV": 21, "2 eV": 20, "3 eV": 23, "5 eV": 12}, "colour_CIELAB": {"L*": 77, "a*": -1, "b*": -4, "C*": 4}, "sunlight_absorbed_by_an_opaque_piece_percent": 44, "daylight_through_a_10_nm_film_percent": 19, "width_of_hyperbolic_range_eV": 0.0, "absorption_of_a_small_sphere_in_water_um2_per_um3": {"400 to 700 nm": 9.3, "700 to 1350 nm": 5.8}, "mean_interband_ε2_from_800_to_2500_nm": 23}, "structure": {"cell": {"a": 3.304, "c": 9.678}, "sites": [["Zr", "1a", 0, 0, 0], ["Zr", "2g", 0, 0, 0.3294], ["Tc", "2h", 0.5, 0.5, 0.173], ["Cu", "1d", 0.5, 0.5, 0.5]], "relaxed_in": "r²SCAN", "starting_structure": "a calculated one from the Open Quantum Materials Database"}, "ground_state": {"method": "r²SCAN", "program": "dft", "energy_above_hull_meV_per_atom": 0, "magnetic_order": "none"}, "notes_on_the_results": {"notes": ["The free electrons' plasma energy is 5.03 eV (4.8 across c and 5.5 along c). The plasmon is given for light polarised along c, where the crystal conducts best. That polarisation's ε₁ first rises through zero at 1.51 eV, but with an ε₂ of 12 that is too damped to count as a plasmon. The lowest zero that is sharp, or has little loss, is the plasmon at 12.45 eV.", "Up to 8 eV, the mean ε₂ of the transitions between bands has local peaks of 25 at 1.3 eV and 27 at 2.5 eV. For light polarised along c, the ε₂ of the transitions between bands is already over 1 at 0.3 eV, the lowest energy that is looked at, so no onset is given. A clear window, in which it stays under 1 just above the plasmon, is looked for only where the plasmon lies under 5 eV.", "At 633 nm, depending on the polarisation, it reflects 51% across c and 43% along c, a contrast of 8 points.", "The absorption of a small sphere of it in water has no strong, clear peak between 0.5 and 5 eV, but rises to 43 μm² per μm³ by 5 eV. The sphere's plasmon needs ε₁ near −3.5 and a small ε₂.", "From 0.88 eV to 1.51 eV, ε₁ is negative for one polarisation and positive for another, and that is the widest of several such stretches. But to count as hyperbolic it has to be larger in size than ε₂ in both, and no such range is 0.05 eV wide. Within that stretch it comes nearest at 1.16 eV, where ε is 11 + 28i across c and −11 + 17i along c."]}, "run_times": {"this_property": ["r²SCAN single point with independent-particle optics (6 atoms, 588 k-points, 147-point k-mesh for the optics, 101 bands, k·p interpolation between the k-points): 93 s on 4 vCPUs (Intel Xeon)."]}}